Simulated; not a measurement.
{"formula": "Cr3Ga", "space_group": "Pm-3n", "property": "relaxed structure and ground state", "method": {"name": "SCAN", "program": "VASP 6.6.1", "in_general": "The crystal is relaxed with density functional theory in VASP, a plane-wave PAW code, using SCAN, a meta-GGA functional, with spin. DFT starts from a learned potential's guess (PET-MAD or PET-OMat) where that lies near the starting structure, and from the starting structure too where the guess goes far. A few collinear magnetic orders are tried wherever a moment survives, and the relaxation keeps the starting symmetry unless such an order lowers it. All this is at 0 K, for perfectly ordered crystals, without zero-point energy, spin–orbit coupling, a Hubbard U or long-range dispersion forces. VASP gives the energies, forces and stresses, and our own optimiser moves the atoms and the cell, with the stress corrected for the finite cutoff."}, "caution": "Some of these results are doubtful; see the notes after them.", "structure": {"cell": {"a": 4.825}, "sites": [["Cr", "6c", 0.25, 0, 0.5], ["Ga", "2a", 0, 0, 0]], "relaxed_in": "SCAN", "starting_structure": "a measured one from the Crystallography Open Database", "before_relaxation": {"space_group": "Pm-3n", "cell": {"a": 4.652}, "sites": [["Cr", "6c", 0.25, 0, 0.5], ["Ga", "2a", 0, 0, 0]]}}, "values": {"volume_Å3_per_atom": 14.04, "density_g_per_cm3": 6.67, "formation_energy_eV_per_atom": 0.014, "band_gap_eV": 0.0, "magnetic_order": "antiferromagnetic", "net_spin_moment_μB_per_formula_unit": 0.0, "largest_atomic_spin_moment_μB": 2.88}, "measured": ["Measured at an unlisted temperature: a = 4.652 Å (Girgis, Journal of the Less-Common Metals 65, 1, 1979; COD 1524415). The relaxed volume is 11.6% larger."], "notes_on_the_results": {"notes": ["Relaxed Cr₃Ga: space group Pm-3n, 8 atoms in the primitive cell, 14.04 Å³ per atom, 6.67 g/cm³", "Neighbours: Cr has 10 Cr (2 at 2.41 and 8 at 2.95 Å) and 4 Ga at 2.70 Å. Ga has 12 Cr at 2.70 Å [icosahedron].", "Formation energy: 0.014 eV per atom, from antiferromagnetic bcc Cr (space group Im-3m) and α-Ga (space group Cmce).", "Magnetism: antiferromagnetic, with no net moment. Spins are opposed in all of the Cr–Cr pairs at 2.41 Å and in half at 2.95 Å. The spins form alternating (111) layers, 1.4 Å apart. The moments within atomic spheres, whose radii are about 0.4 of each atom's shortest bond and so grow with it, are Cr ±2.88 μB.", "This is the lowest state found from 25 collinear starts. On one structure close to the final one, rougher runs with fewer k-points give the states these energies in meV per Cr, by the share of Cr–Cr pairs that are opposed: this order (all at 2.41 Å and half at 2.95 Å), −452; 2/3 at 2.41 Å and 2/3 at 2.95 Å, −332; half at 2.41 Å and half at 2.95 Å, −98; none at 2.41 Å and 2/3 at 2.95 Å (1.1 to 1.7 μB on Cr), −33; no moments, 0. With each relaxed and with the full k-points, this state lies 143 meV per Cr below the state without moments. The list leaves out further states, from +0.6 up.", "This order shifts atoms by up to 0.10 Å, which is averaged out in the structure above.", "Band gap (SCAN): none, so it is a metal. The density of states at the Fermi level, averaged over about 0.1 eV, is 0.40 per eV per atom."]}, "run_times": {"this_calculation": ["VASP, SCAN single point, 20 runs: from 4.8 min (8 atoms, 54 k-points, spin-polarised, light settings) to 4.0 h (16 atoms, 128 k-points, spin-polarised, light settings) on 4 vCPUs, summing to 11 h.", "VASP, SCAN single point, 11 runs (spin-polarised): from 8.3 min (8 atoms, 500 k-points) to 2.9 h (16 atoms, 128 k-points, light settings) on 16 vCPUs, summing to 12 h.", "The learned potential PET-OMat, finite-difference Hessian to precondition DFT's relaxation, 9 runs: from 8 s to 11 s (both of those: 8 atoms) on 4 vCPUs, summing to 84 s.", "VASP, SCAN relaxation, 2 runs (8 atoms, 256 k-points, 3 steps): 13 to 18 min each on 4 vCPUs (AMD EPYC).", "VASP, SCAN relaxation, 7 runs (spin-polarised): from 15 min (8 atoms, 196 k-points, 3 steps) to 2.1 h (16 atoms, 90 k-points, 6 steps) on 16 vCPUs (AMD EPYC), summing to 7.6 h.", "VASP, SCAN single point, with its SCF unconverged (16 atoms, 128 k-points, spin-polarised, light settings): 3.6 h on 16 vCPUs (AMD EPYC).", "VASP, check of an input that wasn't run, unfinished: 2 s on 16 vCPUs (AMD EPYC).", "VASP, SCAN single point with band energies (8 atoms, 500 k-points, bands at 125 k-points, spin-polarised): 15 min on 16 vCPUs (AMD EPYC).", "Together these used 419 vCPU-hours."]}}